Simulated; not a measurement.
{"formula": "Ca8RhIn2", "space_group": "C2/m", "property": "optical response and colour of a metal", "method": {"name": "r²SCAN", "program": "dft", "known_error": "In our tests on 21 metals, its reflectance near 633 nm missed the measured one by 4 percentage points in the median, but by 19 to 28 in copper, TiN and AuAl₂, and in an earlier test by 38 in VN."}, "notes": ["The spectrum is that of independent particles, without local fields or spin–orbit coupling. The free electrons' damping isn't calculated, but taken as 0.1 eV. The transitions between bands are smeared by 0.1 eV, and their lifetimes, which would smooth peaks and dips, are left out.", "A reflectance is a flat surface's at normal incidence, and the colour is that of its mirror reflection in daylight. They and ε are means over polarisations. The film is free-standing and has that mean ε, and the sunlight is AM1.5G. The sphere is far smaller than the wavelength, and a value for a range is a mean over photon energy.", "The lowest plasmon is taken as the first energy at which ε₁ rises through zero with an ε₂ under 2, or under 5 if that zero is sharp. The strongest peak of energy loss can lie far higher. Over 8 eV ε₁ often grazes zero, so the plasmon can be many eV wide, and another zero could have counted. Its energy hasn't been tested against measurement."], "values": {"unscreened_plasma_energy_of_free_electrons_eV": 2.03, "least_unscreened_plasma_energy_over_polarisations_eV": 1.78, "polarisation_of_plasmon_and_onset": "in the direction in which the crystal conducts best", "lowest_plasmon_eV": 10.02, "interband_onset_eV": null, "reflectance_percent": {"450 nm": 51, "550 nm": 56, "633 nm": 58, "650 nm": 58}, "permittivity_at_633_nm": {"ε1": -5.7, "ε2": 14}, "interband_ε2": {"0.5 eV": 37, "0.75 eV": 33, "1 eV": 30, "1.25 eV": 25, "1.5 eV": 21, "2 eV": 13, "3 eV": 6.0, "5 eV": 3.6}, "plasmonic_quality_−ε1/ε2_at_633_nm": 0.42, "colour_CIELAB": {"L*": 79, "a*": 0, "b*": 4, "C*": 4}, "sunlight_absorbed_by_an_opaque_piece_percent": 44, "daylight_through_a_10_nm_film_percent": 36, "width_of_hyperbolic_range_eV": 0.0, "absorption_of_a_small_sphere_in_water_um2_per_um3": {"400 to 700 nm": 31, "700 to 1350 nm": 6.4}, "mean_interband_ε2_from_800_to_2500_nm": 29}, "structure": {"cell": {"a": 18.497, "b": 5.479, "c": 7.226, "beta": 109.99}, "sites": [["Ca", "4i", 0.0953, 0, 0.4111], ["Ca", "4i", 0.1486, 0, 0.9453], ["Ca", "4i", 0.2937, 0, 0.717], ["Ca", "4i", 0.4804, 0, 0.209], ["Rh", "2a", 0, 0, 0], ["In", "4i", 0.3214, 0, 0.3001]], "relaxed_in": "r²SCAN", "starting_structure": "a calculated one from the Alexandria database"}, "ground_state": {"method": "r²SCAN", "program": "dft", "energy_above_hull_meV_per_atom": 42, "magnetic_order": "none"}, "notes_on_the_results": {"notes": ["The free electrons' plasma energy is 2.03 eV (2.2 along b, 2.1 at 43° from a and 1.8 at 23° from c). The plasmon is given for light polarised in the direction in which the crystal conducts best. That polarisation's ε₁ first rises through zero at 0.74 eV, but with an ε₂ of 28 that is too damped to count as a plasmon. The lowest zero that is sharp, or has little loss, is the plasmon at 10.02 eV.", "For light polarised in the direction in which the crystal conducts best, the ε₂ of the transitions between bands is already over 1 at 0.3 eV, the lowest energy that is looked at, so no onset is given. A clear window, in which it stays under 1 just above the plasmon, is looked for only where the plasmon lies under 5 eV.", "At 633 nm, depending on the polarisation, the reflectance runs from 53 to 63%, a contrast of 10 points.", "The absorption of a small sphere of it in water has no strong, clear peak between 0.5 and 5 eV, but rises to 95 μm² per μm³ by 5 eV. The sphere's plasmon needs ε₁ near −3.5 and a small ε₂.", "From 0.39 eV to 1.54 eV, ε₁ is negative for one polarisation and positive for another. But to count as hyperbolic it has to be larger in size than ε₂ in both, and no such range is 0.05 eV wide. Within that stretch it comes nearest at 0.53 eV, where ε is −8.9 + 36i along b and 10 + 44i along a."]}, "run_times": {"this_property": ["r²SCAN single point with independent-particle optics (11 atoms, 200 k-points, 100-point k-mesh for the optics, 201 bands, k·p interpolation between the k-points): 59 s on 16 vCPUs (AMD EPYC)."]}}